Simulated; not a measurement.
{"formula": "K2SrZn2O4", "space_group": "C2/m", "property": "band gap", "method": {"name": "HSE06, without phonons or spin–orbit coupling, but for the values that name the coupling", "program": "dft", "known_error": "In our tests on 31 oxides and halides of Zn, Cd, Ga, In, Ge, Sn or Sb, HSE06's gap was nearly always narrower than the measured one, by 0.55 eV on average."}, "notes": ["Coordinates of k are in the reciprocal axes of the conventional cell."], "values": {"band_gap_eV": 3.52, "gap_type": "indirect", "valence_top_at": "zone-boundary point k = (0, 0, 0.5)", "conduction_bottom_at": "Γ", "least_direct_gap_eV": 3.56, "least_direct_gap_at": "Γ", "band_gap_with_spin_orbit_eV": 3.52}, "structure": {"cell": {"a": 12.295, "b": 3.605, "c": 9.029, "beta": 130.73}, "sites": [["K", "4i", 0.1657, 0, 0.7724], ["Sr", "2a", 0, 0, 0], ["Zn", "4i", 0.3604, 0, 0.6315], ["O", "4i", 0.2298, 0, 0.3507], ["O", "4i", 0.4461, 0, 0.1374]], "relaxed_in": "r²SCAN", "starting_structure": "a calculated one from the Alexandria database"}, "ground_state": {"method": "r²SCAN", "program": "dft", "energy_above_hull_meV_per_atom": 9, "band_gap_eV": 2.47, "magnetic_order": "none"}, "notes_on_the_results": {"notes": ["Spin–orbit coupling doesn't change the gap in r²SCAN on this structure, and so is taken not to change HSE06's."]}, "run_times": {"this_property": ["HSE06 single point with band energies (9 atoms, 81 k-points, bands at 6 k-points): 16 s on 16 vCPUs (Intel Xeon).", "r²SCAN+SOC single point with band energies (9 atoms, 81 k-points, with a search for the band edges over many further k-points): 11 s on 16 vCPUs (Intel Xeon).", "Together these used 7.2 vCPU-minutes.", "Of these, the runs added for a study of the band edges with spin–orbit coupling (methods run: r²SCAN+SOC) used 2.9 vCPU-minutes.", "A calculation may also rest on runs that weren't added for it."]}}